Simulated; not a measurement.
{"material": "amorphous MgO on monolayer WSe₂", "family": "amorphous insulators on monolayer channels", "design": {"channel": "WSe2", "host": "Mg", "guest": "Mg", "share": 0.2, "nitrogen": 0}, "what": "one periodic stack of amorphous MgO and monolayer WSe₂, with two interfaces", "formula": "Mg78W12H8O82Se24", "method": "A stack is periodic, with one perfect trigonal prismatic sheet of 12 formula units between the two faces of a film of the insulator. The film was melted and quenched alone by the learned potential PET-MAD, with every mass set to 25 u, and four hydrogens on each face, which extra anions balance (two H₂O in an oxide). Restraints kept it within 21 Å, the anions apart, and each hydrogen on an anion near its face. That potential, with D3's dispersion, laid the sheet on the film and set the stack's height. Then r²SCAN+rVV10 relaxed its atoms for up to about eight steps at Γ, and r²SCAN at one other k-point lined up the sheet and the film's middle by the potentials at their atoms. The insulator's edges are medians over 6 cells of the glass alone, which PET-MAD quenched and r²SCAN relaxed. They are from PBE0 with 1/ε∞ of exact exchange, in one snapshot of PET-MAD's zero-point and 300 K vibrations. The sheet is cut from the 2H crystal, as r²SCAN+rVV10 relaxes that. Its edges are the free sheet's in HSE06, each moved as spin–orbit coupling moves r²SCAN's. The code is our DFT code, but for the crystal, the spin–orbit shifts and the glass's ε∞, which are VASP's.", "check_against_measurements": {"summary": "This method failed its check, against 20 barriers for holes by photoemission on MoS₂ and WS₂ of one or more layers. A change of insulator was 1.31 eV off (root mean square), where 0.5 was allowed and predicting no change gives 1.28. The values were 1.0 eV off, and the worst, one each of TiO₂ and ZnO, 2.5 eV. Three changes of channel on silica were 0.95 eV off, against 0.57. Six conduction edges by internal photoemission were from 0.4 eV too low to 1.4 eV too high. These figures are from before hydrogen was tethered to the anions in the melt. The channel's gap, which the barrier for electrons subtracts, is unchecked, as are the density, the permittivity and the bonds.", "properties": {}}, "caveats": ["The barriers rest on the dipoles of the film's faces, which the potential and the assumed amount of hydrogen set, and the standard errors leave that out. The potential feels no long-range field, and nothing keeps a film unpolarised. So a stack's barriers are for the film's middle, between faces whose own can differ by 2 eV. An insulator that is grown on a sheet may meet it quite differently, and its screening of the sheet's gap isn't included.", "A stack has a gap if r²SCAN gives it over 0.3 eV at its one k-point. The others are averaged in, and the mean is unsound if they are the majority.", "By our own rule, a cell is partly crystallised if its cations' strongest Bragg peak is over half a perfect crystal's. Glassy ones have 0.15 to 0.4 of it, and some lie between.", "The hybrid's gaps of these glasses can miss those of real films by about 2 eV either way. Silica's is 9.9 eV against a measured 8.9 (Afanas'ev and Stesmans, 2000).", "The quick quench leaves defects in some films, such as molecules of water, or silicon with under four anions."], "this_stack": {"electron_barrier_ev": 2.241, "hole_barrier_ev": 1.657, "r2scan_gap_at_one_k_point_ev": 1.468}, "mean_of_all_stacks": {"electron_barrier_ev": 2.103, "hole_barrier_ev": 1.795, "percent_with_a_gap": 100.0}, "partly_crystallised": false, "strongest_bragg_peak_of_the_cations": 0.224, "closest_pair_across_without_hydrogen": {"atoms": "Se–O", "angstrom": 2.79}, "hydrogens_on_no_anion": 0, "oxygens_with_two_or_more_hydrogens": 0, "quench_ps": 15.6, "structure_from_learned_potential": {"lattice_angstrom": [[11.424, 0.0, 0.0], [-5.712, 9.894, 0.0], [0.0, 0.0, 25.723]], "sites_fractional": [["W", 0.1777, 0.669, 0.056], ["Se", 0.8451, 0.3377, 0.9925], ["Se", 0.8438, 0.3349, 0.1203], ["W", 0.3462, 0.0024, 0.0529], ["Se", 0.0102, 0.6674, 0.9922], ["Se", 0.012, 0.6713, 0.121], ["W", 0.1801, 0.1701, 0.0544], ["Se", 0.8432, 0.8347, 0.9904], ["Se", 0.844, 0.8345, 0.1196], ["W", 0.3449, 0.5027, 0.0557], ["Se", 0.0103, 0.1685, 0.9918], ["Se", 0.0121, 0.1668, 0.1199], ["W", 0.511, 0.8349, 0.055], ["Se", 0.1767, 0.502, 0.9914], ["Se", 0.1787, 0.5031, 0.121], ["W", 0.511, 0.3358, 0.0548], ["Se", 0.1771, 0.0017, 0.9893], ["Se", 0.1825, 0.0036, 0.1171], ["W", 0.6768, 0.6682, 0.0556], ["Se", 0.3453, 0.3376, 0.99], ["Se", 0.345, 0.3352, 0.1199], ["W", 0.8431, 0.0009, 0.0555], ["Se", 0.5111, 0.6681, 0.9903], ["Se", 0.511, 0.6691, 0.1205], ["W", 0.6765, 0.1684, 0.0551], ["Se", 0.3437, 0.8324, 0.9897], ["Se", 0.3453, 0.8379, 0.1193], ["W", 0.8444, 0.5035, 0.057], ["Se", 0.5131, 0.1706, 0.9892], ["Se", 0.5086, 0.1675, 0.1185], ["W", 0.0112, 0.8356, 0.0549], ["Se", 0.6796, 0.5033, 0.9913], ["Se", 0.6759, 0.501, 0.1208], ["W", 0.0122, 0.3362, 0.0565], ["Se", 0.6779, 0.0022, 0.9905], ["Se", 0.6769, 0.0023, 0.1197], ["O", 0.8653, 0.2229, 0.6564], ["O", 0.8229, 0.0381, 0.8225], ["Mg", 0.3804, 0.6302, 0.3706], ["O", 0.1334, 0.6109, 0.4947], ["Mg", 0.3933, 0.9819, 0.4708], ["O", 0.5525, 0.9237, 0.2506], ["Mg", 0.0185, 0.2894, 0.704], ["O", 0.338, 0.784, 0.3679], ["Mg", 0.0089, 0.6743, 0.7157], ["O", 0.9152, 0.9003, 0.4], ["O", 0.2503, 0.1499, 0.2737], ["O", 0.6869, 0.0662, 0.3365], ["Mg", 0.1991, 0.4614, 0.4823], ["Mg", 0.9071, 0.1994, 0.5868], ["O", 0.7073, 0.0163, 0.4449], ["O", 0.1989, 0.8685, 0.4398], ["Mg", 0.0368, 0.955, 0.7121], ["O", 0.4459, 0.8603, 0.504], ["Mg", 0.0019, 0.1154, 0.7886], ["Mg", 0.2079, 0.4443, 0.5885], ["Mg", 0.8688, 0.793, 0.5096], ["Mg", 0.6508, 0.2255, 0.3818], ["Mg", 0.041, 0.8148, 0.8231], ["Mg", 0.1899, 0.5927, 0.6691], ["Mg", 0.6018, 0.3122, 0.4875], ["O", 0.3632, 0.4723, 0.7874], ["Mg", 0.0409, 0.5003, 0.7816], ["O", 0.6498, 0.149, 0.8001], ["Mg", 0.0261, 0.0131, 0.3388], ["Mg", 0.0234, 0.4073, 0.3805], ["Mg", 0.5317, 0.8166, 0.6664], ["O", 0.4957, 0.1345, 0.5164], ["Mg", 0.2396, 0.1052, 0.8269], ["O", 0.6368, 0.9825, 0.7075], ["O", 0.7476, 0.6259, 0.3625], ["Mg", 0.2946, 0.9348, 0.3721], ["O", 0.8427, 0.2904, 0.4175], ["Mg", 0.7223, 0.7782, 0.3759], ["O", 0.5737, 0.2728, 0.3203], ["O", 0.998, 0.5818, 0.3846], ["Mg", 0.6637, 0.402, 0.2573], ["O", 0.4066, 0.2029, 0.7899], ["O", 0.2128, 0.5098, 0.409], ["Mg", 0.5594, 0.1018, 0.284], ["Mg", 0.6399, 0.9639, 0.7822], ["O", 0.9876, 0.0976, 0.7114], ["Mg", 0.594, 0.8348, 0.477], ["Mg", 0.7426, 0.4866, 0.569], ["O", 0.3881, 0.3227, 0.6848], ["Mg", 0.1008, 0.1332, 0.2315], ["Mg", 0.2053, 0.2134, 0.6438], ["O", 0.6756, 0.3104, 0.6981], ["O", 0.8434, 0.7363, 0.8272], ["O", 0.9757, 0.3099, 0.8858], ["O", 0.3784, 0.6278, 0.2917], ["Mg", 0.3624, 0.8021, 0.2898], ["O", 0.2613, 0.9514, 0.8552], ["O", 0.4313, 0.8496, 0.6138], ["Mg", 0.7982, 0.7334, 0.6398], ["O", 0.1839, 0.5578, 0.8386], ["Mg", 0.4313, 0.6754, 0.7849], ["Mg", 0.0872, 0.9627, 0.5827], ["Mg", 0.7398, 0.9717, 0.2826], ["O", 0.7141, 0.793, 0.2955], ["O", 0.8937, 0.7571, 0.7074], ["Mg", 0.1904, 0.3938, 0.827], ["O", 0.3564, 0.9789, 0.298], ["O", 0.6306, 0.7725, 0.7867], ["Mg", 0.3058, 0.7415, 0.5546], ["O", 0.6439, 0.4926, 0.7541], ["O", 0.1859, 0.3824, 0.661], ["O", 0.0501, 0.3326, 0.541], ["O", 0.0315, 0.8291, 0.3202], ["O", 0.2614, 0.212, 0.5702], ["O", 0.842, 0.5594, 0.264], ["Mg", 0.3499, 0.1461, 0.7126], ["Mg", 0.9939, 0.5808, 0.3037], ["Mg", 0.3616, 0.3569, 0.5171], ["O", 0.6235, 0.4389, 0.8577], ["Mg", 0.4876, 0.403, 0.8005], ["O", 0.0804, 0.9886, 0.7877], ["O", 0.5363, 0.4746, 0.2564], ["O", 0.8664, 0.4282, 0.8196], ["Mg", 0.5477, 0.6438, 0.2697], ["O", 0.6521, 0.3772, 0.4202], ["O", 0.4804, 0.1111, 0.6231], ["O", 0.3631, 0.5208, 0.5413], ["O", 0.1695, 0.2193, 0.8533], ["Mg", 0.8501, 0.3833, 0.6637], ["Mg", 0.3406, 0.4591, 0.7104], ["Mg", 0.5495, 0.9332, 0.3901], ["O", 0.0308, 0.2178, 0.3694], ["Mg", 0.5908, 0.4422, 0.3619], ["O", 0.8989, 0.5092, 0.6061], ["O", 0.3966, 0.0066, 0.7221], ["O", 0.5466, 0.4054, 0.5366], ["O", 0.1748, 0.3351, 0.2464], ["Mg", 0.8479, 0.4776, 0.4408], ["Mg", 0.7596, 0.1816, 0.4875], ["O", 0.7323, 0.0788, 0.5547], ["O", 0.9691, 0.0667, 0.5889], ["O", 0.3661, 0.6598, 0.7091], ["Mg", 0.4315, 0.2025, 0.5739], ["O", 0.0105, 0.4953, 0.7078], ["Mg", 0.4514, 0.0479, 0.7979], ["Mg", 0.9915, 0.4746, 0.5446], ["Mg", 0.6907, 0.3373, 0.7756], ["Mg", 0.7726, 0.8551, 0.8386], ["O", 0.7135, 0.8473, 0.6408], ["Mg", 0.5593, 0.5908, 0.5616], ["O", 0.0649, 0.9466, 0.2152], ["O", 0.0267, 0.6714, 0.8759], ["O", 0.477, 0.0591, 0.4033], ["Mg", 0.183, 0.9487, 0.2708], ["Mg", 0.0567, 0.6977, 0.6073], ["Mg", 0.0952, 0.7686, 0.5004], ["O", 0.1987, 0.8554, 0.5663], ["Mg", 0.7407, 0.6871, 0.7604], ["Mg", 0.5819, 0.1122, 0.6857], ["O", 0.6513, 0.5521, 0.6227], ["O", 0.6877, 0.7694, 0.5259], ["O", 0.0459, 0.971, 0.5066], ["Mg", 0.2977, 0.8139, 0.7356], ["Mg", 0.9339, 0.7225, 0.3917], ["Mg", 0.2189, 0.2778, 0.3944], ["O", 0.6538, 0.2345, 0.2285], ["Mg", 0.7698, 0.9307, 0.572], ["O", 0.1222, 0.7289, 0.7771], ["Mg", 0.1957, 0.5124, 0.2625], ["O", 0.3885, 0.3697, 0.3533], ["O", 0.1699, 0.7599, 0.6726], ["Mg", 0.0218, 0.4996, 0.8837], ["O", 0.5553, 0.757, 0.4043], ["O", 0.2139, 0.2898, 0.4697], ["O", 0.2096, 0.0889, 0.3796], ["Mg", 0.092, 0.162, 0.5247], ["O", 0.908, 0.6713, 0.4709], ["O", 0.413, 0.8425, 0.8019], ["Mg", 0.8395, 0.1215, 0.392], ["O", 0.1867, 0.0331, 0.6608], ["Mg", 0.3723, 0.1832, 0.3342], ["Mg", 0.0177, 0.2589, 0.2957], ["Mg", 0.5343, 0.0117, 0.5657], ["Mg", 0.8424, 0.2277, 0.8262], ["Mg", 0.8339, 0.7091, 0.2935], ["O", 0.1635, 0.5854, 0.5954], ["O", 0.9288, 0.7706, 0.5843], ["Mg", 0.8111, 0.0295, 0.6769], ["Mg", 0.8265, 0.5667, 0.8522], ["Mg", 0.3109, 0.9319, 0.6371], ["Mg", 0.346, 0.3549, 0.2749], ["Mg", 0.5908, 0.422, 0.6822], ["O", 0.0283, 0.3084, 0.7804], ["Mg", 0.2291, 0.7475, 0.8413], ["O", 0.1772, 0.684, 0.2546], ["O", 0.0307, 0.4308, 0.3047], ["O", 0.9384, 0.0708, 0.277], ["Mg", 0.1828, 0.6731, 0.4192], ["O", 0.7935, 0.3773, 0.5136], ["Mg", 0.0993, 0.9798, 0.4361], ["H", 0.1468, 0.6983, 0.2216], ["H", 0.5409, 0.9184, 0.2135], ["H", 0.9839, 0.8735, 0.2012], ["H", 0.7064, 0.2324, 0.2], ["H", 0.5923, 0.3924, 0.8903], ["H", 0.9636, 0.2594, 0.9171], ["H", 0.1204, 0.199, 0.8856], ["H", 0.2724, 0.959, 0.8925]]}, "structure_after_r2scan": {"lattice_angstrom": [[11.424, 0.0, 0.0], [-5.712, 9.894, 0.0], [0.0, 0.0, 25.723]], "sites_fractional": [["W", 0.2253, 0.7284, 0.056], ["Se", 0.8948, 0.4003, 0.9924], ["Se", 0.8923, 0.396, 0.121], ["W", 0.3948, 0.0634, 0.0534], ["Se", 0.0606, 0.73, 0.9908], ["Se", 0.0607, 0.7317, 0.1216], ["W", 0.2292, 0.2297, 0.0546], ["Se", 0.8934, 0.8952, 0.9897], ["Se", 0.8914, 0.8941, 0.1189], ["W", 0.3928, 0.5614, 0.0553], ["Se", 0.0614, 0.2296, 0.9913], ["Se", 0.0601, 0.226, 0.1201], ["W", 0.5603, 0.8952, 0.0548], ["Se", 0.225, 0.5616, 0.9909], ["Se", 0.2271, 0.562, 0.1211], ["W", 0.5601, 0.396, 0.0543], ["Se", 0.2264, 0.0622, 0.9891], ["Se", 0.2308, 0.0636, 0.1187], ["W", 0.7255, 0.7275, 0.0545], ["Se", 0.3938, 0.3966, 0.9893], ["Se", 0.3944, 0.3953, 0.1203], ["W", 0.892, 0.0613, 0.0548], ["Se", 0.5589, 0.7279, 0.9898], ["Se", 0.56, 0.7284, 0.12], ["W", 0.7257, 0.2291, 0.0551], ["Se", 0.3919, 0.8927, 0.9899], ["Se", 0.3942, 0.8976, 0.1195], ["W", 0.8946, 0.5659, 0.0565], ["Se", 0.5616, 0.2302, 0.9888], ["Se", 0.558, 0.2288, 0.1191], ["W", 0.0612, 0.8963, 0.0553], ["Se", 0.7289, 0.5627, 0.9898], ["Se", 0.7249, 0.562, 0.1207], ["W", 0.0603, 0.3956, 0.0564], ["Se", 0.726, 0.0624, 0.9899], ["Se", 0.7264, 0.0626, 0.12], ["O", 0.8488, 0.2058, 0.6582], ["O", 0.8046, 0.0217, 0.8226], ["Mg", 0.3785, 0.626, 0.3703], ["O", 0.1212, 0.5947, 0.4923], ["Mg", 0.3866, 0.9738, 0.4722], ["O", 0.5517, 0.9213, 0.2494], ["Mg", 0.0021, 0.2792, 0.7061], ["O", 0.3369, 0.7799, 0.3677], ["Mg", 0.9935, 0.6548, 0.7163], ["O", 0.9131, 0.8906, 0.3993], ["O", 0.2556, 0.1497, 0.2715], ["O", 0.6864, 0.0616, 0.3356], ["Mg", 0.1897, 0.4522, 0.4805], ["Mg", 0.8978, 0.1876, 0.5892], ["O", 0.7067, 0.0124, 0.4446], ["O", 0.194, 0.8599, 0.4397], ["Mg", 0.0208, 0.9365, 0.7144], ["O", 0.4406, 0.8515, 0.5043], ["Mg", 0.9839, 0.1011, 0.7894], ["Mg", 0.2009, 0.4268, 0.5875], ["Mg", 0.8608, 0.781, 0.5084], ["Mg", 0.6484, 0.2187, 0.3827], ["Mg", 0.017, 0.7871, 0.8266], ["Mg", 0.1709, 0.5677, 0.6685], ["Mg", 0.5932, 0.296, 0.4898], ["O", 0.3449, 0.4573, 0.7865], ["Mg", 0.0188, 0.481, 0.7839], ["O", 0.6251, 0.1267, 0.802], ["Mg", 0.0219, 0.0059, 0.3385], ["Mg", 0.0204, 0.4034, 0.3779], ["Mg", 0.5204, 0.8042, 0.6663], ["O", 0.4768, 0.1208, 0.5219], ["Mg", 0.2151, 0.0807, 0.8253], ["O", 0.6238, 0.9666, 0.7092], ["O", 0.7434, 0.6169, 0.3602], ["Mg", 0.2954, 0.9327, 0.3729], ["O", 0.8461, 0.2866, 0.4167], ["Mg", 0.7201, 0.7709, 0.3753], ["O", 0.5732, 0.2686, 0.3205], ["O", 0.9951, 0.5765, 0.3817], ["Mg", 0.6602, 0.3979, 0.2574], ["O", 0.3824, 0.1785, 0.7888], ["O", 0.2088, 0.5019, 0.4066], ["Mg", 0.5609, 0.0991, 0.2834], ["Mg", 0.62, 0.9452, 0.7839], ["O", 0.981, 0.0875, 0.7118], ["Mg", 0.592, 0.8296, 0.4772], ["Mg", 0.7362, 0.4785, 0.5695], ["O", 0.3687, 0.3057, 0.6852], ["Mg", 0.106, 0.1306, 0.2297], ["Mg", 0.1673, 0.186, 0.6449], ["O", 0.6596, 0.2927, 0.7012], ["O", 0.8189, 0.7074, 0.8284], ["O", 0.9302, 0.2768, 0.8909], ["O", 0.3776, 0.6232, 0.2911], ["Mg", 0.3619, 0.799, 0.2897], ["O", 0.2372, 0.9252, 0.8554], ["O", 0.4258, 0.8489, 0.6142], ["Mg", 0.7847, 0.7168, 0.6408], ["O", 0.1547, 0.5304, 0.8442], ["Mg", 0.4228, 0.6596, 0.7825], ["Mg", 0.0715, 0.9421, 0.5837], ["Mg", 0.738, 0.9659, 0.2806], ["O", 0.7123, 0.7877, 0.2944], ["O", 0.8785, 0.7381, 0.7086], ["Mg", 0.1758, 0.3785, 0.826], ["O", 0.3574, 0.977, 0.2982], ["O", 0.6196, 0.7575, 0.7845], ["Mg", 0.2995, 0.7297, 0.5554], ["O", 0.6194, 0.4719, 0.7543], ["O", 0.167, 0.3701, 0.6615], ["O", 0.037, 0.3159, 0.5402], ["O", 0.0253, 0.828, 0.3149], ["O", 0.2506, 0.2165, 0.5724], ["O", 0.8406, 0.5548, 0.2601], ["Mg", 0.3432, 0.1268, 0.7024], ["Mg", 0.9905, 0.5736, 0.3011], ["Mg", 0.3532, 0.3491, 0.5161], ["O", 0.5979, 0.4006, 0.8555], ["Mg", 0.4607, 0.3769, 0.7983], ["O", 0.0458, 0.96, 0.7921], ["O", 0.5333, 0.4702, 0.25], ["O", 0.8436, 0.4066, 0.8213], ["Mg", 0.5461, 0.637, 0.2697], ["O", 0.6479, 0.3665, 0.4224], ["O", 0.4497, 0.109, 0.6335], ["O", 0.3557, 0.5144, 0.5393], ["O", 0.1516, 0.2024, 0.8524], ["Mg", 0.8317, 0.3656, 0.6656], ["Mg", 0.3255, 0.4428, 0.7088], ["Mg", 0.5481, 0.9282, 0.3902], ["O", 0.0274, 0.2041, 0.3654], ["Mg", 0.5878, 0.434, 0.3653], ["O", 0.8882, 0.4926, 0.6077], ["O", 0.3758, 0.9802, 0.7236], ["O", 0.5384, 0.3959, 0.536], ["O", 0.1754, 0.332, 0.2435], ["Mg", 0.8451, 0.4692, 0.4418], ["Mg", 0.7713, 0.1794, 0.488], ["O", 0.7264, 0.0673, 0.5546], ["O", 0.9653, 0.0587, 0.5925], ["O", 0.3529, 0.6444, 0.7078], ["Mg", 0.4159, 0.1977, 0.5779], ["O", 0.9943, 0.474, 0.7094], ["Mg", 0.4272, 0.026, 0.7977], ["Mg", 0.9845, 0.4613, 0.5455], ["Mg", 0.6653, 0.3172, 0.7787], ["Mg", 0.7668, 0.8416, 0.8339], ["O", 0.7036, 0.8346, 0.6414], ["Mg", 0.5511, 0.5798, 0.5608], ["O", 0.079, 0.9482, 0.2082], ["O", 0.994, 0.6423, 0.8819], ["O", 0.4762, 0.0533, 0.4056], ["Mg", 0.1854, 0.9487, 0.2697], ["Mg", 0.0441, 0.6811, 0.6077], ["Mg", 0.0882, 0.7541, 0.4995], ["O", 0.185, 0.8371, 0.5666], ["Mg", 0.7223, 0.6639, 0.76], ["Mg", 0.5659, 0.094, 0.6887], ["O", 0.6383, 0.5361, 0.6234], ["O", 0.6816, 0.7603, 0.5259], ["O", 0.0367, 0.9613, 0.5075], ["Mg", 0.2796, 0.7883, 0.7363], ["Mg", 0.9302, 0.7145, 0.3905], ["Mg", 0.2161, 0.2703, 0.393], ["O", 0.6566, 0.2322, 0.2265], ["Mg", 0.7658, 0.9196, 0.5732], ["O", 0.1001, 0.7027, 0.7799], ["Mg", 0.1956, 0.5086, 0.2618], ["O", 0.3878, 0.3646, 0.3518], ["O", 0.1543, 0.7382, 0.6733], ["Mg", 0.9878, 0.4689, 0.885], ["O", 0.5539, 0.7516, 0.404], ["O", 0.2046, 0.2788, 0.4685], ["O", 0.208, 0.0795, 0.3786], ["Mg", 0.084, 0.1528, 0.5259], ["O", 0.9027, 0.6619, 0.4692], ["O", 0.3932, 0.8157, 0.8034], ["Mg", 0.838, 0.1164, 0.3908], ["O", 0.1638, 0.0093, 0.6596], ["Mg", 0.3714, 0.1782, 0.3329], ["Mg", 0.0156, 0.2511, 0.2926], ["Mg", 0.528, 0.9995, 0.5636], ["Mg", 0.8183, 0.2071, 0.8263], ["Mg", 0.8308, 0.7021, 0.2917], ["O", 0.1557, 0.5702, 0.5941], ["O", 0.9121, 0.751, 0.5838], ["Mg", 0.7989, 0.015, 0.6792], ["Mg", 0.7976, 0.5396, 0.855], ["Mg", 0.2944, 0.9134, 0.6379], ["Mg", 0.3468, 0.3525, 0.2733], ["Mg", 0.572, 0.4022, 0.6823], ["O", 0.008, 0.291, 0.7828], ["Mg", 0.2122, 0.7228, 0.8424], ["O", 0.177, 0.679, 0.2542], ["O", 0.0264, 0.4223, 0.3018], ["O", 0.9368, 0.0641, 0.2709], ["Mg", 0.1785, 0.6662, 0.4174], ["O", 0.787, 0.3643, 0.514], ["Mg", 0.0961, 0.9739, 0.4368], ["H", 0.1442, 0.698, 0.2226], ["H", 0.5377, 0.9179, 0.2124], ["H", 0.9867, 0.8767, 0.2107], ["H", 0.7404, 0.249, 0.2113], ["H", 0.5667, 0.3323, 0.882], ["H", 0.9034, 0.2121, 0.9184], ["H", 0.0988, 0.1813, 0.8838], ["H", 0.2544, 0.9387, 0.8923]]}, "definitions": "The barrier for holes is the channel's valence edge less the insulator's, and that for electrons is the insulator's conduction edge less the channel's. By our own rule, the glass's valence edge passes over one filled level for every 20 anions, which in oxides usually puts it 0.2 to 0.7 eV under the highest, and with nitrogen can put it further. Its conduction edge passes over up to as many empty levels that are spread over fewer than ten atoms.", "run_times": ["r²SCAN and HSE06 on the channel in our DFT code, 2 runs (3 to 12 atoms): 24 to 45 s each on 16 vCPUs (AMD EPYC, Intel Xeon).", "melt, quench and vibrations of the glass with PET-MAD, 6 runs (132 atoms): 2,167 to 2,276 s each on 4 vCPUs (AMD EPYC).", "r²SCAN relaxation of the glass in our DFT code, 6 runs (132 atoms): 111 to 925 s each on 16 vCPUs (AMD EPYC, Intel Xeon).", "levels of the glass in our DFT code, once with HSE06 and twice with dielectric-dependent PBE0, 6 runs (132 atoms): 323 to 548 s each on 16 vCPUs (AMD EPYC).", "melt and quench of the film with PET-MAD, 16 runs (168 atoms): 2,669 to 4,823 s each on 4 vCPUs (AMD EPYC).", "relaxation of the sheet on the film with PET-MAD and D3, 16 runs (204 atoms): 609 to 923 s each on 4 vCPUs (AMD EPYC).", "r²SCAN+rVV10 relaxation of the stack in our DFT code, 16 runs (204 atoms): 79 to 272 s each on 16 vCPUs (AMD EPYC, Intel Xeon)."]}